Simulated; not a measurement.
{"series": "added X (5.4 per nm², or 1/3 for each (1×1) cell of the unreconstructed face), on bare Rh(111)", "what_changes": "the halogen X", "about": "These values are gathered from the members' own records, and the series may have further members that aren't given here. A pair of members is compared in the methods that have both. The methods disagree on it if two put it in opposite orders, each by more than any stated margin, and it's otherwise too close to tell if one is within that margin. Signs are counted likewise. A percentage is null where the mean size is within the margin. Agreement between methods doesn't show that they're right.", "quantities": [{"quantity": "the mean energy of 1/2 X₂(g) → X(surface), in eV", "methods_and_checks": ["r²SCAN+rVV10, on the lowest structures that a search on learned potentials and DFT's relaxations found. A mean or a change counts from the starting surface. RPBE and rev-vdW-DF2 are single points on the r²SCAN+rVV10 structures and lattice, and of those only rev-vdW-DF2 has dispersion. The cell keeps the untreated lattice, so a modified layer can be strained. Energies have no zero-point, thermal or spin–orbit terms, and none is a barrier. Against measurements, r²SCAN+rVV10 overbound atoms on metals by a mean 12% of their bonds (28% for halogens), where RPBE erred by 5%, and its shifts of levels were off by 38%. Both missed our marks."], "members": [{"member": "F", "note": "The added atoms lie on the surface, and break none of its back bonds. Its own record lists a doubt.", "r²SCAN+rVV10": -2.81, "RPBE": -2.17, "rev-vdW-DF2": -2.53}, {"member": "Cl", "note": "The added atoms lie on the surface, and break none of its back bonds. Its own record lists a doubt.", "r²SCAN+rVV10": -2.39, "RPBE": -1.55, "rev-vdW-DF2": -2.1}, {"member": "Br", "note": "The added atoms lie on the surface, and break none of its back bonds. Its own record lists a doubt.", "r²SCAN+rVV10": -2.38, "RPBE": -1.49, "rev-vdW-DF2": -2.08}, {"member": "I", "note": "The added atoms lie on the surface, and break none of its back bonds. Its own record lists a doubt.", "r²SCAN+rVV10": -2.45, "RPBE": -1.46, "rev-vdW-DF2": -2.16}], "agreement": {"margin": 0.03, "all methods": {"on_each_member's_sign": {"agree": 4, "disagree": 0}, "on_each_pair's_order": {"agree": 3, "disagree": 1, "too_close_to_tell": 2}}, "RPBE against r²SCAN+rVV10": {"on_each_member's_sign": {"agree": 4, "disagree": 0}, "on_each_pair's_order": {"agree": 3, "disagree": 1, "too_close_to_tell": 2}, "mean_difference": 0.84, "mean_absolute_difference_as_percent_of_the_mean_size": 33.5, "mean_absolute_difference_in_changes_between_members_as_percent_of_their_mean_size": 81.5}, "rev-vdW-DF2 against r²SCAN+rVV10": {"on_each_member's_sign": {"agree": 4, "disagree": 0}, "on_each_pair's_order": {"agree": 5, "disagree": 0, "too_close_to_tell": 1}, "mean_difference": 0.29, "mean_absolute_difference_as_percent_of_the_mean_size": 11.6, "mean_absolute_difference_in_changes_between_members_as_percent_of_their_mean_size": 4.4}}}, {"quantity": "the change of the work function, in eV", "methods_and_checks": ["r²SCAN+rVV10, on the lowest structures that a search on learned potentials and DFT's relaxations found. A mean or a change counts from the starting surface. RPBE and rev-vdW-DF2 are single points on the r²SCAN+rVV10 structures and lattice, and of those only rev-vdW-DF2 has dispersion. The cell keeps the untreated lattice, so a modified layer can be strained. Energies have no zero-point, thermal or spin–orbit terms, and none is a barrier. Against measurements, r²SCAN+rVV10 overbound atoms on metals by a mean 12% of their bonds (28% for halogens), where RPBE erred by 5%, and its shifts of levels were off by 38%. Both missed our marks."], "members": [{"member": "F", "note": "Its own record lists a doubt.", "r²SCAN+rVV10": 1.07, "RPBE": 0.97, "rev-vdW-DF2": 0.93}, {"member": "Cl", "note": "Its own record lists a doubt.", "r²SCAN+rVV10": -0.05, "RPBE": -0.06, "rev-vdW-DF2": -0.22}, {"member": "Br", "note": "Its own record lists a doubt.", "r²SCAN+rVV10": -0.42, "RPBE": -0.44, "rev-vdW-DF2": -0.6}, {"member": "I", "note": "Its own record lists a doubt.", "r²SCAN+rVV10": -0.9, "RPBE": -0.91, "rev-vdW-DF2": -1.07}], "agreement": {"margin": 0.03, "all methods": {"on_each_member's_sign": {"agree": 4, "disagree": 0}, "on_each_pair's_order": {"agree": 6, "disagree": 0}}, "RPBE against r²SCAN+rVV10": {"on_each_member's_sign": {"agree": 4, "disagree": 0}, "on_each_pair's_order": {"agree": 6, "disagree": 0}, "mean_difference": -0.035, "mean_absolute_difference_as_percent_of_the_mean_size": 5.7, "mean_absolute_difference_in_changes_between_members_as_percent_of_their_mean_size": 4.5}, "rev-vdW-DF2 against r²SCAN+rVV10": {"on_each_member's_sign": {"agree": 4, "disagree": 0}, "on_each_pair's_order": {"agree": 6, "disagree": 0}, "mean_difference": -0.165, "mean_absolute_difference_as_percent_of_the_mean_size": 27.0, "mean_absolute_difference_in_changes_between_members_as_percent_of_their_mean_size": 1.9}}}, {"quantity": "the energy to take off Rh(g), in eV", "methods_and_checks": ["r²SCAN+rVV10. Each value is one local removal from the lowest structure that a search found, with ligands from within 5 Å. What stays behind was only relaxed, so a value is an upper bound, and can jump by several eV between members with the atom that was within reach and how well its hole heals. All the methods share those structures, so their agreement doesn't make such a jump a trend in etching. None has been checked against a measurement. RPBE and rev-vdW-DF2 are single points on the r²SCAN+rVV10 structures and lattice, and of those only rev-vdW-DF2 has dispersion. The cell keeps the untreated lattice, so a modified layer can be strained. Energies have no zero-point, thermal or spin–orbit terms, and none is a barrier."], "members": [{"member": "F", "note": "Bonds cut: 9 Rh–Rh and 1 Rh–F. Its own record lists a doubt.", "r²SCAN+rVV10": 6.33, "RPBE": 5.21, "rev-vdW-DF2": 6.56}, {"member": "Cl", "note": "Bonds cut: 9 Rh–Rh and 1 Rh–Cl. Its own record lists a doubt.", "r²SCAN+rVV10": 6.71, "RPBE": 5.5, "rev-vdW-DF2": 6.92}, {"member": "Br", "note": "Bonds cut: 9 Rh–Rh and 1 Rh–Br. Its own record lists a doubt.", "r²SCAN+rVV10": 6.76, "RPBE": 5.57, "rev-vdW-DF2": 6.97}, {"member": "I", "note": "Bonds cut: 9 Rh–Rh and 1 Rh–I. Its own record lists a doubt.", "r²SCAN+rVV10": 6.87, "RPBE": 5.69, "rev-vdW-DF2": 7.09}], "agreement": {"margin": 0.03, "all methods": {"on_each_member's_sign": {"agree": 4, "disagree": 0}, "on_each_pair's_order": {"agree": 6, "disagree": 0}}, "RPBE against r²SCAN+rVV10": {"on_each_member's_sign": {"agree": 4, "disagree": 0}, "on_each_pair's_order": {"agree": 6, "disagree": 0}, "mean_difference": -1.17, "mean_absolute_difference_as_percent_of_the_mean_size": 17.6, "mean_absolute_difference_in_changes_between_members_as_percent_of_their_mean_size": 16.8}, "rev-vdW-DF2 against r²SCAN+rVV10": {"on_each_member's_sign": {"agree": 4, "disagree": 0}, "on_each_pair's_order": {"agree": 6, "disagree": 0}, "mean_difference": 0.217, "mean_absolute_difference_as_percent_of_the_mean_size": 3.3, "mean_absolute_difference_in_changes_between_members_as_percent_of_their_mean_size": 4.2}}}, {"quantity": "the energy to take off RhX₃(g), in eV", "methods_and_checks": ["r²SCAN+rVV10. Each value is one local removal from the lowest structure that a search found, with ligands from within 5 Å. What stays behind was only relaxed, so a value is an upper bound, and can jump by several eV between members with the atom that was within reach and how well its hole heals. All the methods share those structures, so their agreement doesn't make such a jump a trend in etching. None has been checked against a measurement. RPBE and rev-vdW-DF2 are single points on the r²SCAN+rVV10 structures and lattice, and of those only rev-vdW-DF2 has dispersion. The cell keeps the untreated lattice, so a modified layer can be strained. Energies have no zero-point, thermal or spin–orbit terms, and none is a barrier."], "members": [{"member": "F", "note": "Bonds cut: 9 Rh–Rh and 7 Rh–F. It had 1 of its 3 ligands, and took 2 from other atoms. With the rest in its lowest known form it would be 5.72 eV in r²SCAN+rVV10, by a run with a doubt. Its own record lists a doubt.", "r²SCAN+rVV10": 5.86, "RPBE": 3.42, "rev-vdW-DF2": 5.28}, {"member": "Cl", "note": "Bonds cut: 9 Rh–Rh and 8 Rh–Cl. It had 1 of its 3 ligands, and took 2 from other atoms. With the rest in its lowest known form it would be 8.11 eV in r²SCAN+rVV10, by a run with a doubt. Its own record lists a doubt.", "r²SCAN+rVV10": 8.24, "RPBE": 5.15, "rev-vdW-DF2": 7.58}, {"member": "Br", "note": "Bonds cut: 9 Rh–Rh and 8 Rh–Br. It had 1 of its 3 ligands, and took 2 from other atoms. Its own record lists a doubt.", "r²SCAN+rVV10": 8.77, "RPBE": 5.51, "rev-vdW-DF2": 8.06}, {"member": "I", "note": "Bonds cut: 8 Rh–I and 9 Rh–Rh. It had 1 of its 3 ligands, and took 2 from other atoms. With the rest in its lowest known form it would be 9.45 eV in r²SCAN+rVV10, by a run with a doubt. Its own record lists a doubt.", "r²SCAN+rVV10": 9.64, "RPBE": 5.93, "rev-vdW-DF2": 8.73}], "agreement": {"margin": 0.03, "all methods": {"on_each_member's_sign": {"agree": 4, "disagree": 0}, "on_each_pair's_order": {"agree": 6, "disagree": 0}}, "RPBE against r²SCAN+rVV10": {"on_each_member's_sign": {"agree": 4, "disagree": 0}, "on_each_pair's_order": {"agree": 6, "disagree": 0}, "mean_difference": -3.12, "mean_absolute_difference_as_percent_of_the_mean_size": 38.4, "mean_absolute_difference_in_changes_between_members_as_percent_of_their_mean_size": 33.5}, "rev-vdW-DF2 against r²SCAN+rVV10": {"on_each_member's_sign": {"agree": 4, "disagree": 0}, "on_each_pair's_order": {"agree": 6, "disagree": 0}, "mean_difference": -0.715, "mean_absolute_difference_as_percent_of_the_mean_size": 8.8, "mean_absolute_difference_in_changes_between_members_as_percent_of_their_mean_size": 8.8}}}]}